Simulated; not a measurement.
{"formula": "NbNi4P16", "space_group": "C2/c", "property": "pair of antisites", "of": {"defect": "Nb and Ni on each other's sites", "charge": 0}, "method": {"name": "r²SCAN supercell, relaxed in a fixed cell", "program": "dft", "known_error": "It wasn't checked against measurement; in our tests larger cells changed it by up to 0.52 eV, and may change it by more where the two atoms aren't neighbours or leave their sites."}, "notes": ["Two nearby atoms of unlike elements, from among Nb and Ni, were exchanged in a supercell of 84 atoms that repeats every 10.3 Å, and all atoms were relaxed in the fixed cell.", "An element's sites are numbered in the order in which the structure lists them."], "structure": {"cell": {"a": 19.727, "b": 5.71, "c": 11.197, "beta": 100.72}, "sites": [["Nb", "4e", 0, 0.1056, 0.25], ["Ni", "8f", 0.1073, 0.4048, 0.5739], ["Ni", "8f", 0.2494, 0.0555, 0.1291], ["P", "8f", 0.0034, 0.2441, 0.6043], ["P", "8f", 0.0638, 0.2219, 0.0797], ["P", "8f", 0.0633, 0.4512, 0.3693], ["P", "8f", 0.1234, 0.0021, 0.8397], ["P", "8f", 0.1423, 0.0369, 0.5421], ["P", "8f", 0.142, 0.3691, 0.7814], ["P", "8f", 0.2126, 0.4362, 0.0535], ["P", "8f", 0.2225, 0.1629, 0.3132]], "relaxed_in": "r²SCAN", "starting_structure": "a calculated one from the Materials Project"}, "values": {"energy_to_exchange_two_nearby_atoms_eV": 3.74}, "ground_state": {"method": "r²SCAN", "program": "dft", "energy_above_hull_meV_per_atom": 2, "magnetic_order": "none"}, "notes_on_the_results": {"notes": ["The cheapest pair is Nb–Ni2 (5.94 Å), whose exchange takes 3.74 eV.", "The mean distance to the atoms that were nearest to each site goes from 2.56 to 2.60 Å with Ni on Nb's site (8 P, which end at 2.18 to 3.22 Å) and from 2.30 to 2.49 Å with Nb on Ni2's site (6 P, which end at 2.39 to 2.62 Å). Those atoms are each site's nearest before the swap, and needn't be so afterwards. The distances that shorten by 0.4 Å or more, to under 3.6 Å, are 1 Ni–P from 2.59 to 2.18 Å, 1 Nb–P from 3.68 to 2.57 Å, 1 Ni–P from 3.87 to 3.28 Å, 1 P–P from 3.57 to 3.08 Å, 1 Ni–P from 4.08 to 3.54 Å and 1 P–P from 4.14 to 3.43 Å. In all, 1 Ni and 1 P move by 0.7 to 0.8 Å.", "A learned potential (PET-OMat) gave DFT its first guesses. It also pushed the atoms around this pair to look for other minima, and the lowest that it reached in that way led DFT to the same energy as another starting structure. Also relaxed: Nb–Ni2 (5.35 Å) from a pushed guess, 0.27 eV higher; another Nb–Ni2 (5.35 Å) from a pushed guess, 0.27 eV higher; Nb–Ni2 (5.51 Å) from its first guess, 0.40 eV higher; Nb–Ni1 (4.29 Å) from a pushed guess, 0.45 eV higher; Nb–Ni2 (5.51 Å) from a pushed guess, 0.46 eV higher; Nb–Ni2 (5.35 Å) from its first guess, 0.52 eV higher; another Nb–Ni2 (5.35 Å) from its first guess, 0.52 eV higher; Nb–Ni1 (4.29 Å) from its first guess, 0.60 eV higher; Nb–Ni1 (4.21 Å) from a pushed guess, 0.76 eV higher; Nb–Ni1 (4.21 Å) from its first guess, 0.82 eV higher. That comparison is only on the relaxation's coarser k-points."]}, "run_times": {"this_property": ["The learned potential PET-OMat, relaxations of a supercell with an antisite pair (84 atoms, 6 defect positions): 50 s on 16 vCPUs (AMD EPYC).", "r²SCAN relaxation in a fixed cell, 11 runs (84 atoms, 18 k-points): from 96 s (7 steps) to 4.2 min (10 steps) on 16 vCPUs (Intel Xeon), summing to 30 min.", "r²SCAN single point, 23 runs: from 19 s (42 atoms, 36 k-points) to 9.3 min (84 atoms, 120 k-points) on 16 vCPUs (Intel Xeon), summing to 87 min.", "Together these used 31 vCPU-hours.", "Its runs, timed or not, include those on the perfect crystal."]}}